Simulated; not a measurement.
{"subject": "Diffusion of Cu in place of Ta, with one Ta vacancy, along the (10-11) twin boundary of TaN (WC type)", "series": ["Vacancies, alone or with a guest, diffusing along the (10-11) twin boundary of TaN (WC type), in which the moving element changes", "Diffusion of Cu in place of Ta, with one Ta vacancy, along grain boundaries of TaN (WC type), in which the boundary changes"], "method": "Plane-wave PAW r²SCAN, at a cutoff of 510 eV, with no spin–orbit coupling, zero-point energy, tunnelling or entropy. The periodic cell has 256 sites and one defect, 9.7 Å from its images. Its size is fixed, as are the atoms at its second boundary, 15.5 Å away. The perfect crystal's cell has 128 sites, and meshes that are about as dense. The perfect crystal's lowest form was also relaxed in r²SCAN in a cell of 432 sites. That changes its lowest energy by -0.12 eV in r²SCAN, and the segregation energies count from there. PBEsol and RPBE take r²SCAN's change. The perfect crystal's barriers are still the smaller cell's. A learned potential proposed the defect's forms and the hops between them, some of several atoms at once, within about 4.5 Å of the boundary. An optimiser of ours then relaxed on r²SCAN's forces the forms that might be lowest, and the forms and saddles of the lowest routes, aiming at 0.03 eV/Å, on 4 k-points and with a Gaussian smearing of 0.25 eV. Those runs had no spin. For some lesser hop it found only a path that stays under the route's top, and no saddle. Hops in which atoms pass from site to site in a ring round the cell were left out. Each relaxed hop was traced from end to end, in steps that move no atom by more than about 1 Å, so a short one may have no points but its ends and its top. No frequencies were calculated. Each energy is a single point on 21 k-points, with a search for lower electronic states, extrapolated from a smearing of 0.15 eV. There the program solves a few k-points and interpolates to the rest, and the search's trials take a coarser mesh. The other methods are such single points on r²SCAN's deciding structures, on 21 k-points, scaled to their own volume of TaN: PBEsol (480 eV, lengths × 0.9954) and RPBE (480 eV, lengths × 1.0098). Lengths, charges and moments are r²SCAN's. A route is a chain of hops that carries Cu on without end, at least partly along the named direction, and its migration barrier is its highest point over that defect's lowest form. A guest and its vacancy or extra atom travel together, within about half the cell's width, so routes on which they part are left out. Of the host's atoms only Ta was sent from site to site, so forms and routes with antisites weren't sought, though any that turned up count. They could raise or lower the barrier. Each migration barrier counts from the lowest state in its own cell, so where the boundary binds the mover it can have a higher one than the crystal and still carry more.", "known_errors": "In random cases without a gap, a second search, twice as hard and on another potential, changed the easiest direction's value by 0.03 eV on average (2% of the mean value), and by over 0.1 eV in 4 of 32, and the other direction's by 0.02 eV on average (1% of the mean value), and by over 0.1 eV in 3 of 32. In tests, mostly of metals' grain boundaries, a new search in a cell of about twice the area changed the easiest direction's value by 0.15 eV on average (8% of the mean value), and by over 0.1 eV in 7 of 12, and the other direction's by 0.13 eV on average (6% of the mean value), and by over 0.1 eV in 3 of 11. One ordered boundary or interface at 0 K isn't a real one, which is more disordered and has many routes. ", "lab_check": "Too few measurements could be compared to pass or fail our migration barriers in conducting compounds. The mean error of r²SCAN was 1.56 eV for 3 loosely measured activation energies of guests in films of TiN (205% of their size, with all of ours too high). Such measurements disagree widely, and a film may have open gaps between its grains.", "clean_boundary": {"method": "r²SCAN", "crystal": "WC type", "disorientation_deg": 82.79, "energy_J_m2": 1.628, "excess_volume_A": 0.28, "work_of_separation_J_m2": 4.86, "roomiest_hole_radius_A": 2.07, "roomiest_hole_radius_in_the_bulk_A": 1.84, "repeat_in_coincidence_cells": 1, "found_by": "A search of 859 trials on interatomic potentials, ranked by the learned PET-MAD, varied the grains' slide, the boundary's number of atoms and its repeat, at the crystal's composition. r²SCAN relaxed the lowest candidates, and this is the lowest of those that ended soundly, or the simplest that ties with it."}, "doubts": ["Some of these results are doubtful; see the notes after them."], "in_the_perfect_crystal": [{"defect": "Cu in place of Ta, with one Ta vacancy", "searched": {"PET-MAD": {"starts": 41, "forms": 13, "paths": 93}, "r²SCAN": {"forms": 5, "paths": 3, "further_tops_looked_at": 2}}, "forms": [{"form": "A", "Cu": {"neighbours_A": {"N": [2.28, 2.28, 2.31, 2.31, 2.35, 2.35]}, "next_atom_beyond_those_A": 2.77, "Voronoi_volume_A3": 11.8, "from_the_nearest_Ta_site_A": 0.07, "Bader_charge_e": 0.52}, "emptiest_Ta_site_before_it_was_emptied": {"neighbours_A": {"N": [2.23, 2.23, 2.23, 2.23, 2.23, 2.23]}, "next_atom_beyond_those_A": 2.88, "Voronoi_volume_A3": 10.8}, "nearest_atom_to_that_site_now_A": 2.31, "Cu_to_that_A": 2.99, "over_the_lowest_form_eV": {"r²SCAN": 0.0}}], "main_hops": [{"hop": 1, "between_forms": ["A", "A"], "atoms_that_move_A": [["Cu", 3.04]], "Cu_at_the_top": {"neighbours_A": {"N": [1.89, 1.89]}, "next_atom_beyond_those_A": 2.5, "Voronoi_volume_A3": 13.1, "Bader_charge_e": 0.61, "moment_muB": 0.0}, "top_over_its_two_ends_eV": {"r²SCAN": [1.05, 1.05]}, "top_over_the_lowest_form_eV": {"r²SCAN": 1.05}}, {"hop": 2, "between_forms": ["A", "A"], "atoms_that_move_A": [["Ta", 2.62]], "Ta_at_the_top": {"neighbours_A": {"N": [1.94, 1.94]}, "next_atom_beyond_those_A": 2.5, "Voronoi_volume_A3": 12.5, "Bader_charge_e": 2.08, "moment_muB": 0.0}, "top_over_its_two_ends_eV": {"r²SCAN": [2.97, 2.97]}, "top_over_the_lowest_form_eV": {"r²SCAN": 2.97}}], "lowest_route_in_any_direction": {"hops_in_a_repeat": 5, "repeat_A": 2.93, "highest_hop": 2, "migration_barrier_eV": {"r²SCAN": 2.97, "PBEsol": 3.12, "RPBE": 2.89}}}], "at_the_boundary": [{"defect": "Cu in place of Ta, with one Ta vacancy", "searched": {"PET-MAD": {"starts": 88, "forms": 87, "paths": 900}, "r²SCAN": {"forms": 23, "paths": 15, "further_tops_looked_at": 21}}, "forms": [{"form": "A", "Cu": {"height_A": 0.47, "neighbours_A": {"N": [1.84, 1.86]}, "next_atom_beyond_those_A": 3.03, "Voronoi_volume_A3": 15.7, "from_the_nearest_Ta_site_A": 0.97, "Bader_charge_e": 0.45}, "emptiest_Ta_site_before_it_was_emptied": {"height_A": 1.02, "neighbours_A": {"N": [2.13, 2.13, 2.24, 2.24, 2.31, 2.48]}, "next_atom_beyond_those_A": 2.78, "Voronoi_volume_A3": 11.6}, "nearest_atom_to_that_site_now_A": 1.82, "Cu_to_that_A": 1.82, "over_the_lowest_form_eV": {"r²SCAN": 0.0}}, {"form": "B", "Cu": {"height_A": 1.04, "neighbours_A": {"N": [2.1, 2.13]}, "next_atom_beyond_those_A": 2.36, "Voronoi_volume_A3": 12.7, "from_the_nearest_Ta_site_A": 0.19, "Bader_charge_e": 0.59}, "emptiest_Ta_site_before_it_was_emptied": {"height_A": 1.02, "neighbours_A": {"N": [2.13, 2.13, 2.24, 2.24, 2.31, 2.48]}, "next_atom_beyond_those_A": 2.78, "Voronoi_volume_A3": 11.6}, "nearest_atom_to_that_site_now_A": 2.24, "Cu_to_that_A": 2.89, "over_the_lowest_form_eV": {"r²SCAN": 0.39}}, {"form": "C", "Cu": {"height_A": 1.14, "neighbours_A": {"N": [2.04, 2.12, 2.26, 2.37, 2.48]}, "next_atom_beyond_those_A": 2.66, "Voronoi_volume_A3": 12.2, "from_the_nearest_Ta_site_A": 0.12, "Bader_charge_e": 0.49, "moment_muB": -0.01}, "emptiest_Ta_site_before_it_was_emptied": {"height_A": 3.02, "neighbours_A": {"N": [2.2, 2.2, 2.23, 2.23, 2.23, 2.24]}, "next_atom_beyond_those_A": 2.88, "Voronoi_volume_A3": 10.8}, "nearest_atom_to_that_site_now_A": 2.26, "Cu_to_that_A": 2.96, "over_the_lowest_form_eV": {"r²SCAN": 0.95}}, {"form": "D", "Cu": {"height_A": 1.14, "neighbours_A": {"N": [2.04, 2.05, 2.26]}, "next_atom_beyond_those_A": 2.52, "Voronoi_volume_A3": 12.5, "from_the_nearest_Ta_site_A": 0.12, "Bader_charge_e": 0.4, "moment_muB": -0.01}, "emptiest_Ta_site_before_it_was_emptied": {"height_A": 1.12, "neighbours_A": {"N": [2.06, 2.16, 2.25, 2.27, 2.27]}, "next_atom_beyond_those_A": 2.78, "Voronoi_volume_A3": 11.9}, "nearest_atom_to_that_site_now_A": 2.0, "Cu_to_that_A": 4.03, "over_the_lowest_form_eV": {"r²SCAN": 1.23}}, {"form": "E", "Cu": {"height_A": 3.14, "neighbours_A": {"N": [2.21, 2.22, 2.29, 2.35, 2.46, 2.48], "Ta": [2.7]}, "next_atom_beyond_those_A": 2.79, "Voronoi_volume_A3": 11.9, "from_the_nearest_Ta_site_A": 0.16, "Bader_charge_e": 0.49}, "emptiest_Ta_site_before_it_was_emptied": {"height_A": 1.12, "neighbours_A": {"N": [2.06, 2.16, 2.25, 2.27, 2.27]}, "next_atom_beyond_those_A": 2.78, "Voronoi_volume_A3": 11.9}, "nearest_atom_to_that_site_now_A": 2.0, "Cu_to_that_A": 2.95, "over_the_lowest_form_eV": {"r²SCAN": 1.32}}, {"form": "F", "Cu": {"height_A": 0.92, "neighbours_A": {"N": [2.03, 2.07]}, "next_atom_beyond_those_A": 2.4, "Voronoi_volume_A3": 12.3, "from_the_nearest_Ta_site_A": 0.29, "Bader_charge_e": 0.54, "moment_muB": 0.02}, "emptiest_Ta_site_before_it_was_emptied": {"height_A": 1.12, "neighbours_A": {"N": [2.06, 2.16, 2.25, 2.27, 2.27]}, "next_atom_beyond_those_A": 2.78, "Voronoi_volume_A3": 11.9}, "nearest_atom_to_that_site_now_A": 1.64, "Cu_to_that_A": 4.08, "host_atoms_well_off_their_sites": 1, "over_the_lowest_form_eV": {"r²SCAN": 2.35}}, {"form": "G", "Cu": {"height_A": 0.73, "neighbours_A": {"N": [2.03, 2.04, 2.23]}, "next_atom_beyond_those_A": 2.5, "Voronoi_volume_A3": 12.8, "from_the_nearest_Ta_site_A": 0.36, "Bader_charge_e": 0.58, "moment_muB": 0.0}, "emptiest_Ta_site_before_it_was_emptied": {"height_A": 1.02, "neighbours_A": {"N": [2.13, 2.13, 2.24, 2.24, 2.31, 2.48]}, "next_atom_beyond_those_A": 2.78, "Voronoi_volume_A3": 11.6}, "nearest_atom_to_that_site_now_A": 1.53, "Cu_to_that_A": 3.02, "host_atoms_well_off_their_sites": 1, "over_the_lowest_form_eV": {"r²SCAN": 3.33}}], "main_hops": [{"hop": 1, "between_forms": ["E", "C"], "atoms_that_move_A": [["Cu", 2.98]], "Cu_at_the_top": {"height_A": 2.09, "neighbours_A": {"N": [1.9, 1.92]}, "next_atom_beyond_those_A": 2.49, "Voronoi_volume_A3": 13.6, "Bader_charge_e": 0.55, "moment_muB": 0.0}, "top_over_its_two_ends_eV": {"r²SCAN": [0.63, 1.01]}, "top_over_the_lowest_form_eV": {"r²SCAN": 1.95}}, {"hop": 2, "between_forms": ["D", "C"], "atoms_that_move_A": [["Ta", 2.48]], "Ta_at_the_top": {"height_A": 2.39, "neighbours_A": {"N": [1.98, 1.98, 2.07]}, "next_atom_beyond_those_A": 2.92, "Voronoi_volume_A3": 13.9, "Bader_charge_e": 1.91}, "top_over_its_two_ends_eV": {"r²SCAN": [1.58, 1.87]}, "top_over_the_lowest_form_eV": {"r²SCAN": 2.81}}, {"hop": 3, "between_forms": ["A", "F"], "atoms_that_move_A": [["Cu", 1.92], ["Ta", 1.66]], "Cu_at_the_top": {"height_A": 0.16, "neighbours_A": {"N": [1.94, 1.96]}, "next_atom_beyond_those_A": 2.53, "Voronoi_volume_A3": 13.6, "Bader_charge_e": 0.44, "moment_muB": -0.01}, "top_over_its_two_ends_eV": {"r²SCAN": [2.86, 0.52]}, "top_over_the_lowest_form_eV": {"r²SCAN": 2.86}}, {"hop": 4, "between_forms": ["G", "one that isn't listed"], "atoms_that_move_A": [["Ta", 1.38]], "Ta_at_the_top": {"height_A": 2.0, "neighbours_A": {"N": [1.88, 1.94]}, "next_atom_beyond_those_A": 2.29, "Voronoi_volume_A3": 12.2, "Bader_charge_e": 2.12, "moment_muB": 0.0}, "top_over_the_lowest_form_eV": {"r²SCAN": 3.37}}, {"hop": 5, "between_forms": ["G", "B"], "atoms_that_move_A": [["Ta", 1.39]], "Ta_at_the_top": {"height_A": 2.3, "neighbours_A": {"N": [1.88, 1.94]}, "next_atom_beyond_those_A": 2.36, "Voronoi_volume_A3": 12.1, "Bader_charge_e": 2.13, "moment_muB": -0.01}, "top_over_its_two_ends_eV": {"r²SCAN": [0.05, 2.99]}, "top_over_the_lowest_form_eV": {"r²SCAN": 3.38}}], "lowest_route_along_[1-210]": {"hops_in_a_repeat": 8, "repeat_A": {"[1-210]": 2.94, "[10-1-2]": 0.0}, "highest_hop": 2, "migration_barrier_eV": {"r²SCAN": 2.81, "PBEsol": 2.51, "RPBE": 2.64}}, "lowest_route_along_[10-1-2]": {"hops_in_a_repeat": 12, "repeat_A": {"[1-210]": 1.47, "[10-1-2]": 3.85}, "highest_hop": 5, "migration_barrier_eV": {"r²SCAN": 3.38, "PBEsol": 3.71, "RPBE": 3.32}}}], "result": {"in the perfect crystal": {"migration_barrier_eV": {"r²SCAN": 2.97, "PBEsol": 3.12, "RPBE": 2.89}}, "along [1-210]": {"migration_barrier_eV": {"r²SCAN": 2.81, "PBEsol": 2.51, "RPBE": 2.64}}, "along [10-1-2]": {"migration_barrier_eV": {"r²SCAN": 3.38, "PBEsol": 3.71, "RPBE": 3.32}}, "segregation_energy_eV_negative_if_bound": {"r²SCAN": -1.66, "PBEsol": -1.62, "RPBE": -1.62}, "easiest_top_over_the_lowest_state_in_the_perfect_crystal_eV": {"r²SCAN": 1.15, "PBEsol": 0.88, "RPBE": 1.02}, "easiest_direction_less_the_perfect_crystal_eV": {"r²SCAN": -0.16, "PBEsol": -0.61, "RPBE": -0.25}, "agreement": "The methods agree on the sign. In r²SCAN, PBEsol and RPBE the migration barrier is lower along the boundary. They span 0.45 eV, or 74% of the largest.", "with_the_segregation_energy_counted": {"about": "That difference plus the segregation energy is the change in the activation energy of the flux that this defect carries, while it's dilute and in equilibrium with the perfect crystal. A strongly bound one soon fills its sites, and then gains less. Another defect may carry more.", "easiest_direction_less_the_perfect_crystal_eV": {"r²SCAN": -1.82, "PBEsol": -2.24, "RPBE": -1.88}, "agreement": "The methods agree on the sign. In r²SCAN, PBEsol and RPBE that flux has a lower activation energy along the boundary. They span 0.42 eV, or 19% of the largest."}, "log10_rates": {"about": "The common logarithm of (kT/h) exp(−E/kT), per second, with that migration barrier as E. The prefactor is assumed, and entropies and correlation are left out, so it may be off by a few powers of ten. It's for a defect that is already there.", "at_100_C": {"easiest direction": {"r²SCAN": -25.1, "PBEsol": -21.0, "RPBE": -22.8, "spread": 4.1}, "perfect crystal": {"r²SCAN": -27.2, "PBEsol": -29.2, "RPBE": -26.1, "spread": 3.1}}, "at_400_C": {"easiest direction": {"r²SCAN": -7.9, "PBEsol": -5.6, "RPBE": -6.6, "spread": 2.3}, "perfect crystal": {"r²SCAN": -9.1, "PBEsol": -10.2, "RPBE": -8.5, "spread": 1.7}}}}, "structures": {"of": "Cu in place of Ta, with one Ta vacancy, at the boundary, relaxed in r²SCAN", "cell_A": [[5.873, 7.6913, 0.0], [-5.873, 7.6913, 0.0], [0.0, 0.0, 31.0727]], "boundary_at_z_A": 15.54, "symbols": "N N N N N N N N N N N N N N N N Ta Ta Ta Ta Ta Ta Ta Ta Ta Ta Ta Ta Ta Ta Ta Ta N N N N N N N N N N N N N N N N N N N N N N N N N N N N N N N N N N N N N N N N N N N N N N N N N N N N N N N N N N N N N N N N N N N N N N N N N N N N N N N N N N N N N N N N N N N N N N N N N N N N N N N N N N N N N N N N Ta Ta Ta Ta Ta Ta Ta Ta Ta Ta Ta Ta Ta Ta Ta Ta Ta Ta Ta Ta Ta Ta Ta Ta Ta Ta Ta Ta Ta Ta Ta Ta Ta Ta Ta Ta Ta Ta Ta Ta Ta Ta Ta Ta Ta Ta Ta Ta Ta Ta Ta Ta Ta Ta Ta Ta Ta Ta Ta Ta Ta Ta Ta Ta Ta Ta Ta Ta Ta Ta Ta Ta Ta Ta Ta Ta Ta Ta Ta Ta Ta Ta Ta Ta Ta Ta Ta Ta Ta Ta Ta Ta Ta Ta Ta Ta Ta Ta Ta Ta Ta Ta Ta Ta Ta Ta Ta Ta Ta Ta Cu", "lowest_form_A": [[-0.73, 3.06, 1.44], [2.2, 0.39, 30.19], [-2.2, 6.9, 1.44], [0.73, 4.24, 30.19], [-3.67, 10.75, 1.44], [-0.73, 8.08, 30.19], [0.73, 6.9, 1.44], [3.67, 4.24, 30.19], [-0.73, 10.75, 1.44], [2.2, 8.08, 30.19], [-2.2, 14.59, 1.44], [0.73, 11.93, 30.19], [2.2, 10.75, 1.44], [5.14, 8.08, 30.19], [0.73, 14.59, 1.44], [3.67, 11.93, 30.19], [2.2, 0.92, 1.12], [-0.73, 2.7, 30.06], [0.73, 4.76, 1.12], [-2.2, 6.55, 30.06], [-0.73, 8.61, 1.12], [-3.67, 10.39, 30.06], [3.67, 4.76, 1.12], [0.73, 6.55, 30.06], [2.2, 8.61, 1.12], [-0.73, 10.39, 30.06], [0.73, 12.45, 1.12], [-2.2, 14.24, 30.06], [5.14, 8.61, 1.12], [2.2, 10.39, 30.06], [3.67, 12.45, 1.12], [0.73, 14.24, 30.06], [2.2, 0.94, 3.37], [0.73, 2.62, 5.26], [0.73, 0.46, 7.17], [-0.73, 2.13, 9.08], [2.21, -0.04, 10.98], [0.82, 1.66, 12.83], [-0.73, 3.52, 14.73], [2.18, 0.87, 16.92], [-0.73, 2.92, 18.99], [0.74, 1.25, 20.79], [0.74, 3.4, 22.7], [2.2, 1.71, 24.61], [-0.73, 3.86, 26.52], [0.73, 2.17, 28.45], [0.73, 4.79, 3.37], [-0.73, 6.47, 5.26], [-0.73, 4.3, 7.17], [-2.2, 5.97, 9.09], [0.73, 3.8, 11.0], [-0.73, 5.47, 12.94], [-2.21, 7.29, 14.66], [0.83, 4.76, 16.96], [-2.2, 6.78, 18.88], [-0.73, 5.09, 20.77], [-0.73, 7.24, 22.69], [0.74, 5.55, 24.61], [-2.2, 7.7, 26.52], [-0.73, 6.01, 28.45], [-0.73, 8.63, 3.37], [-2.2, 10.32, 5.26], [-2.2, 8.14, 7.17], [-3.67, 9.82, 9.08], [-0.73, 7.65, 10.99], [-2.2, 9.33, 12.92], [-3.7, 11.07, 14.66], [-0.73, 8.54, 16.96], [-3.67, 10.65, 18.88], [-2.2, 8.93, 20.78], [-2.2, 11.09, 22.7], [-0.73, 9.4, 24.6], [-3.67, 11.55, 26.52], [-2.2, 9.86, 28.45], [3.67, 4.79, 3.37], [2.2, 6.47, 5.26], [2.2, 4.3, 7.17], [0.73, 5.97, 9.09], [3.67, 3.82, 10.99], [2.2, 5.49, 12.91], [0.75, 7.29, 14.66], [3.68, 4.7, 16.93], [0.74, 6.78, 18.88], [2.2, 5.1, 20.79], [2.2, 7.25, 22.7], [3.67, 5.55, 24.61], [0.73, 7.7, 26.52], [2.2, 6.01, 28.45], [2.2, 8.63, 3.37], [0.73, 10.32, 5.26], [0.73, 8.14, 7.17], [-0.73, 9.82, 9.08], [2.19, 7.66, 10.98], [0.73, 9.33, 12.92], [-0.73, 11.1, 14.64], [2.23, 8.56, 16.92], [-0.73, 10.64, 18.89], [0.73, 8.93, 20.78], [0.73, 11.09, 22.7], [2.2, 9.4, 24.61], [-0.73, 11.55, 26.52], [0.73, 9.86, 28.45], [0.73, 12.48, 3.37], [-0.73, 14.16, 5.26], [-0.73, 11.99, 7.17], [-2.2, 13.67, 9.09], [0.73, 11.51, 10.99], [-0.73, 13.19, 12.92], [-2.25, 14.88, 14.64], [0.72, 12.39, 16.93], [-2.2, 14.49, 18.91], [-0.73, 12.78, 20.79], [-0.73, 14.94, 22.7], [0.74, 13.24, 24.61], [-2.2, 15.39, 26.52], [-0.73, 13.7, 28.45], [5.14, 8.63, 3.37], [3.67, 10.32, 5.26], [3.67, 8.15, 7.17], [2.2, 9.82, 9.08], [5.14, 7.66, 11.01], [3.58, 9.35, 12.83], [2.23, 11.07, 14.66], [5.14, 8.39, 17.11], [2.21, 10.65, 18.88], [3.67, 8.94, 20.79], [3.67, 11.09, 22.7], [5.14, 9.4, 24.61], [2.2, 11.55, 26.52], [3.67, 9.86, 28.45], [3.67, 12.48, 3.37], [2.2, 14.16, 5.26], [2.2, 11.99, 7.17], [0.74, 13.67, 9.09], [3.68, 11.5, 11.0], [2.21, 13.18, 12.91], [0.78, 14.88, 14.64], [3.58, 12.45, 16.96], [0.74, 14.49, 18.91], [2.2, 12.79, 20.79], [2.2, 14.94, 22.7], [3.67, 13.24, 24.61], [0.74, 15.39, 26.52], [2.2, 13.7, 28.45], [0.73, 2.59, 3.02], [0.73, 0.42, 4.95], [-0.73, 2.1, 6.86], [0.73, 3.77, 8.77], [0.74, 1.6, 10.67], [-0.73, 3.21, 12.66], [2.14, 1.08, 14.5], [0.7, 1.33, 18.53], [0.73, 3.45, 20.47], [2.2, 1.76, 22.37], [0.74, 0.07, 24.29], [0.74, 2.22, 26.2], [2.2, 0.52, 28.11], [-0.73, 6.43, 3.02], [-0.73, 4.27, 4.95], [-2.2, 5.94, 6.86], [-0.73, 7.62, 8.77], [-0.73, 5.43, 10.7], [-2.21, 7.14, 12.58], [0.72, 4.96, 14.55], [-2.21, 6.82, 16.65], [-0.73, 5.05, 18.46], [-0.73, 7.28, 20.44], [0.74, 5.6, 22.37], [-0.73, 3.91, 24.29], [-0.73, 6.07, 26.2], [0.73, 4.37, 28.11], [-2.2, 10.28, 3.02], [-2.2, 8.11, 4.95], [-3.67, 9.79, 6.85], [-2.2, 11.47, 8.76], [-2.2, 9.29, 10.67], [-3.67, 10.97, 12.57], [-0.73, 8.82, 14.52], [-3.66, 10.73, 16.64], [-2.21, 9.0, 18.53], [-2.2, 11.14, 20.46], [-0.73, 9.44, 22.37], [-2.2, 7.76, 24.28], [-2.2, 9.91, 26.2], [-0.73, 8.21, 28.11], [2.2, 6.43, 3.02], [2.2, 4.27, 4.95], [0.73, 5.94, 6.86], [2.2, 7.62, 8.76], [2.2, 5.45, 10.68], [0.74, 7.14, 12.58], [3.66, 4.96, 14.53], [0.74, 6.82, 16.65], [2.21, 5.16, 18.54], [2.2, 7.3, 20.46], [3.67, 5.6, 22.38], [2.2, 3.91, 24.29], [2.2, 6.07, 26.2], [3.67, 4.36, 28.11], [0.73, 10.28, 3.02], [0.73, 8.11, 4.95], [-0.73, 9.79, 6.86], [0.74, 11.47, 8.76], [0.73, 9.29, 10.67], [-0.73, 10.99, 12.58], [2.27, 8.77, 14.5], [-0.73, 10.68, 16.64], [0.74, 9.0, 18.53], [0.73, 11.14, 20.46], [2.2, 9.45, 22.37], [0.73, 7.76, 24.28], [0.73, 9.91, 26.2], [2.2, 8.21, 28.11], [-0.73, 14.12, 3.02], [-0.73, 11.96, 4.95], [-2.2, 13.64, 6.86], [-0.73, 15.31, 8.76], [-0.73, 13.15, 10.68], [-2.21, 14.85, 12.61], [0.75, 12.65, 14.53], [-2.18, 14.54, 16.62], [-0.73, 12.85, 18.55], [-0.73, 15.0, 20.47], [0.74, 13.3, 22.38], [-0.73, 11.6, 24.29], [-0.73, 13.76, 26.2], [0.73, 12.06, 28.11], [3.67, 10.28, 3.02], [3.67, 8.11, 4.95], [2.2, 9.79, 6.85], [3.67, 11.46, 8.77], [3.66, 9.3, 10.67], [2.2, 10.97, 12.57], [2.2, 10.73, 16.64], [3.71, 9.02, 18.53], [3.68, 11.14, 20.47], [5.14, 9.45, 22.38], [3.67, 7.76, 24.29], [3.67, 9.91, 26.2], [5.14, 8.21, 28.11], [2.2, 14.12, 3.02], [2.2, 11.96, 4.95], [0.73, 13.64, 6.86], [2.2, 15.31, 8.76], [2.2, 13.14, 10.68], [0.74, 14.85, 12.61], [3.68, 12.65, 14.55], [0.72, 14.54, 16.62], [2.19, 12.86, 18.54], [2.2, 14.99, 20.46], [3.67, 13.3, 22.37], [2.2, 11.6, 24.29], [2.2, 13.76, 26.2], [3.67, 12.06, 28.11], [-0.73, 2.2, 16.01]], "top_of_the_easiest_route_A": [[-0.73, 3.06, 1.44], [2.2, 0.39, 30.19], [-2.2, 6.9, 1.44], [0.73, 4.24, 30.19], [-3.67, 10.75, 1.44], [-0.73, 8.08, 30.19], [0.73, 6.9, 1.44], [3.67, 4.24, 30.19], [-0.73, 10.75, 1.44], [2.2, 8.08, 30.19], [-2.2, 14.59, 1.44], [0.73, 11.93, 30.19], [2.2, 10.75, 1.44], [5.14, 8.08, 30.19], [0.73, 14.59, 1.44], [3.67, 11.93, 30.19], [2.2, 0.92, 1.12], [-0.73, 2.7, 30.06], [0.73, 4.76, 1.12], [-2.2, 6.55, 30.06], [-0.73, 8.61, 1.12], [-3.67, 10.39, 30.06], [3.67, 4.76, 1.12], [0.73, 6.55, 30.06], [2.2, 8.61, 1.12], [-0.73, 10.39, 30.06], [0.73, 12.45, 1.12], [-2.2, 14.24, 30.06], [5.14, 8.61, 1.12], [2.2, 10.39, 30.06], [3.67, 12.45, 1.12], [0.73, 14.24, 30.06], [2.2, 0.94, 3.37], [0.74, 2.63, 5.27], [0.74, 0.46, 7.18], [-0.73, 2.14, 9.09], [2.2, -0.03, 11.0], [0.74, 1.65, 12.94], [-0.74, 3.42, 14.71], [2.2, 0.87, 16.94], [-0.67, 2.98, 18.92], [0.74, 1.25, 20.78], [0.74, 3.4, 22.69], [2.2, 1.7, 24.6], [-0.73, 3.86, 26.52], [0.73, 2.17, 28.44], [0.74, 4.79, 3.37], [-0.73, 6.47, 5.27], [-0.73, 4.3, 7.18], [-2.2, 5.98, 9.09], [0.74, 3.82, 11.0], [-0.74, 5.48, 12.93], [-2.19, 7.25, 14.65], [0.87, 4.82, 16.9], [-2.19, 6.79, 18.89], [-0.74, 5.08, 20.75], [-0.74, 7.24, 22.68], [0.73, 5.55, 24.6], [-2.2, 7.7, 26.51], [-0.73, 6.01, 28.44], [-0.73, 8.64, 3.37], [-2.2, 10.32, 5.27], [-2.2, 8.15, 7.18], [-3.67, 9.83, 9.09], [-0.73, 7.66, 11.0], [-2.19, 9.34, 12.92], [-3.66, 11.08, 14.66], [-0.75, 8.53, 16.96], [-3.68, 10.65, 18.88], [-2.2, 8.94, 20.78], [-2.2, 11.09, 22.69], [-0.74, 9.4, 24.6], [-3.67, 11.55, 26.52], [-2.2, 9.86, 28.44], [3.67, 4.79, 3.37], [2.2, 6.47, 5.27], [2.2, 4.31, 7.18], [0.74, 5.98, 9.09], [3.67, 3.82, 11.0], [2.21, 5.5, 12.94], [0.72, 7.22, 14.66], [3.68, 4.6, 16.91], [0.75, 6.8, 18.89], [2.2, 5.1, 20.79], [2.2, 7.24, 22.7], [3.67, 5.55, 24.61], [0.73, 7.7, 26.52], [2.2, 6.01, 28.45], [2.2, 8.64, 3.37], [0.74, 10.32, 5.27], [0.74, 8.15, 7.18], [-0.73, 9.83, 9.09], [2.2, 7.67, 11.0], [0.74, 9.33, 12.93], [-0.74, 11.1, 14.65], [2.01, 8.67, 16.84], [-0.75, 10.65, 18.89], [0.73, 8.95, 20.78], [0.73, 11.1, 22.69], [2.2, 9.4, 24.6], [-0.73, 11.55, 26.52], [0.73, 9.86, 28.44], [0.73, 12.48, 3.37], [-0.73, 14.16, 5.27], [-0.73, 12.0, 7.18], [-2.2, 13.68, 9.09], [0.74, 11.51, 11.0], [-0.73, 13.2, 12.93], [-2.18, 14.93, 14.71], [0.71, 12.42, 16.92], [-2.2, 14.4, 19.04], [-0.73, 12.79, 20.78], [-0.73, 14.93, 22.7], [0.74, 13.24, 24.6], [-2.2, 15.39, 26.52], [-0.73, 13.7, 28.45], [5.14, 8.64, 3.37], [3.67, 10.32, 5.27], [3.67, 8.15, 7.18], [2.2, 9.83, 9.09], [5.14, 7.67, 11.0], [3.68, 9.33, 12.94], [2.22, 11.06, 14.67], [5.36, 8.55, 16.81], [2.12, 10.72, 18.86], [3.67, 8.92, 20.87], [3.67, 11.09, 22.67], [5.14, 9.4, 24.61], [2.2, 11.55, 26.52], [3.67, 9.86, 28.45], [3.67, 12.48, 3.37], [2.2, 14.16, 5.27], [2.2, 12.0, 7.18], [0.74, 13.68, 9.09], [3.68, 11.5, 11.0], [2.21, 13.18, 12.92], [0.75, 14.91, 14.64], [3.6, 12.44, 16.96], [0.72, 14.51, 18.89], [2.21, 12.78, 20.77], [2.2, 14.93, 22.69], [3.67, 13.24, 24.59], [0.74, 15.39, 26.52], [2.2, 13.7, 28.44], [0.73, 2.59, 3.02], [0.74, 0.42, 4.95], [-0.73, 2.1, 6.86], [0.74, 3.78, 8.77], [0.74, 1.62, 10.69], [-0.73, 3.29, 12.62], [2.22, 1.11, 14.52], [0.71, 1.34, 18.53], [0.74, 3.46, 20.45], [2.2, 1.76, 22.37], [0.74, 0.06, 24.28], [0.73, 2.22, 26.19], [2.2, 0.52, 28.11], [-0.73, 6.43, 3.02], [-0.73, 4.27, 4.95], [-2.2, 5.95, 6.86], [-0.73, 7.63, 8.77], [-0.73, 5.45, 10.68], [-2.2, 7.14, 12.58], [0.72, 4.93, 14.54], [-2.21, 6.83, 16.65], [-0.71, 5.1, 18.48], [-0.73, 7.29, 20.45], [0.73, 5.6, 22.36], [-0.74, 3.91, 24.28], [-0.74, 6.06, 26.19], [0.73, 4.36, 28.11], [-2.2, 10.28, 3.02], [-2.2, 8.12, 4.95], [-3.67, 9.8, 6.86], [-2.2, 11.48, 8.77], [-2.2, 9.31, 10.68], [-3.67, 11.0, 12.6], [-0.74, 8.8, 14.52], [-3.63, 10.73, 16.64], [-2.21, 9.0, 18.54], [-2.2, 11.16, 20.46], [-0.74, 9.45, 22.37], [-2.2, 7.75, 24.28], [-2.2, 9.91, 26.19], [-0.73, 8.21, 28.11], [2.2, 6.43, 3.02], [2.2, 4.27, 4.95], [0.74, 5.95, 6.86], [2.2, 7.63, 8.77], [2.21, 5.46, 10.68], [0.74, 7.14, 12.59], [3.68, 5.04, 14.66], [0.76, 6.89, 16.65], [2.25, 5.19, 18.52], [2.21, 7.31, 20.48], [3.67, 5.6, 22.38], [2.2, 3.91, 24.28], [2.2, 6.06, 26.2], [3.67, 4.36, 28.11], [0.73, 10.28, 3.02], [0.74, 8.12, 4.95], [-0.73, 9.8, 6.86], [0.74, 11.47, 8.77], [0.74, 9.3, 10.68], [-0.74, 11.0, 12.59], [2.22, 8.76, 14.55], [-0.76, 10.68, 16.64], [0.73, 9.02, 18.55], [0.73, 11.16, 20.45], [2.21, 9.45, 22.37], [0.73, 7.76, 24.28], [0.73, 9.91, 26.19], [2.2, 8.21, 28.11], [-0.73, 14.12, 3.02], [-0.73, 11.96, 4.95], [-2.2, 13.64, 6.86], [-0.73, 15.32, 8.77], [-0.73, 13.15, 10.68], [-2.19, 14.84, 12.62], [0.74, 12.64, 14.53], [-0.77, 12.87, 18.5], [-0.74, 15.0, 20.48], [0.74, 13.29, 22.37], [-0.73, 11.6, 24.28], [-0.73, 13.76, 26.2], [0.73, 12.06, 28.11], [3.67, 10.28, 3.02], [3.67, 8.12, 4.95], [2.2, 9.79, 6.86], [3.67, 11.47, 8.77], [3.67, 9.3, 10.69], [2.21, 10.98, 12.6], [5.13, 8.8, 14.62], [2.15, 10.74, 16.67], [3.74, 8.34, 17.92], [3.68, 11.07, 20.38], [5.13, 9.45, 22.37], [3.67, 7.76, 24.29], [3.67, 9.91, 26.19], [5.14, 8.21, 28.11], [2.2, 14.12, 3.02], [2.2, 11.96, 4.95], [0.74, 13.64, 6.86], [2.2, 15.32, 8.77], [2.2, 13.15, 10.68], [0.73, 14.84, 12.58], [3.68, 12.63, 14.54], [0.76, 14.56, 16.63], [2.19, 12.86, 18.54], [2.2, 15.0, 20.46], [3.67, 13.28, 22.35], [2.2, 11.6, 24.28], [2.2, 13.76, 26.19], [3.67, 12.06, 28.11], [-0.63, 2.96, 16.69]]}, "notes_on_the_results": {"doubts": ["For Cu in place of Ta, with one Ta vacancy, at the boundary: the final single point at its highest point along [10-1-2] is magnetic, which lowers it by 0.05 eV in r²SCAN, and it wasn't relaxed in that state.", "For Cu in place of Ta, with one Ta vacancy, in the perfect crystal: the final single point at its highest point in any direction is magnetic, which lowers it by 0.07 eV in r²SCAN, and it wasn't relaxed in that state."]}, "run_times": ["search for forms and paths on the learned potential PET-MAD (255 atoms): 8,508 s on 16 vCPUs (Intel Xeon).", "r²SCAN relaxations of forms, paths and saddles in the DFT code, 19 runs (255 atoms): 32 to 303 s each on one H100.", "force constants on the learned potential PET-MAD, from which DFT's optimiser starts, 17 runs (255 atoms): 105 to 326 s each on 8 vCPUs (AMD EPYC, Intel Xeon).", "search for forms and paths on the learned potential PET-MAD, 14 runs (127 to 255 atoms): 4 to 3,929 s each on 8 vCPUs (AMD EPYC, Intel Xeon).", "r²SCAN single point, with a search for lower electronic states, in the DFT code, 17 runs (127 to 432 atoms): 61 to 547 s each on one H100.", "PBEsol stresses of the perfect crystal, for its lattice, in the DFT code (2 atoms): 7 s on 16 vCPUs (AMD EPYC).", "PBEsol single point, with a search for lower electronic states, in the DFT code, 6 runs (127 to 255 atoms): 39 to 89 s each on one H100.", "RPBE stresses of the perfect crystal, for its lattice, in the DFT code (2 atoms): 10 s on 16 vCPUs (AMD EPYC).", "RPBE single point, with a search for lower electronic states, in the DFT code, 6 runs (127 to 255 atoms): 39 to 109 s each on one H100.", "r²SCAN single point, with a search for lower electronic states, in the DFT code (256 atoms): 68 s on one H200.", "PBEsol single point, with a search for lower electronic states, in the DFT code (256 atoms): 47 s on one H200.", "RPBE single point, with a search for lower electronic states, in the DFT code (256 atoms): 43 s on one H200.", "r²SCAN relaxations of forms, paths and saddles in the DFT code, 9 runs (127 atoms): 346 to 2,432 s each on 8 vCPUs (Intel Xeon).", "r²SCAN single point, with a search for lower electronic states, in the DFT code, 2 runs (127 to 128 atoms): 491 to 1,742 s each on 16 vCPUs (AMD EPYC, Intel Xeon).", "PBEsol single point, with a search for lower electronic states, in the DFT code (128 atoms): 308 s on 16 vCPUs (AMD EPYC).", "RPBE single point, with a search for lower electronic states, in the DFT code (128 atoms): 261 s on 16 vCPUs (AMD EPYC).", "r²SCAN relaxation (127 atoms): 382 s on 8 vCPUs (AMD EPYC 9755).", "r²SCAN relaxation (431 atoms): 37 s on one H100."]}